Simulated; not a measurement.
{"material": "amorphous SiO₂/largely crystalline HfO₂ with an oxide layer of 75% Ti and 25% Eu", "family": "dipole layers between amorphous silica and largely crystalline hafnia", "design": {"dopant": "Eu", "codopant": "Ti", "share": 75}, "added_cations_1e14_per_cm2": {"Eu": 1.81, "Ti": 5.44}, "method": "Learned potentials made this structure. NEP89 quenched the two films, and PET-MAD relaxed them, and then, with every mass set to 25 u, melted the middle of the stack at 5000 K, held it at 3200 K for 4.5 ps, cooled it to 1400 K in 9 ps and then to 100 K, and relaxed it. r²SCAN in VASP at 420 eV (PAW, Γ point, dipole correction) then relaxed it for up to 12 steps, towards 0.12 eV/Å. Atoms tagged 0 stayed where the potentials put them, and those tagged 2 moved as one body. A threshold shift is the vacuum step of a blank, which is the same stack with a layer of HfO₂, less this stack's. The learned potential is poor for open 4f shells, so it melted Y in place of Eu, and only the DFT relaxation tells the two apart. There Eu is trivalent, with its 4f electrons held in the core, so their levels are left out of the gap. Our DFT code has no PAW file of Eu, Gd or Yb with 4f in the core, so VASP calculated these cells. The undoped ones are our DFT code's.", "check_against_measurements": "This method missed its check: for six elements, differences between mean shifts were 0.32 V off, where 0.25 was allowed and predicting no change gives 0.44. That supports a large change's direction, and not its size. The other quantities are unchecked. No measured shift was compared for Eu. Measured with Ti alone, in other stacks: about +0.25 V for 1 nm of its oxide (Maeng et al., Applied Physics Letters 96, 082905, 2010).", "limits": "There is no silicon channel, gate metal or fixed charge, and the layer was put at the interface by hand. The potentials have no explicit long-range electrostatics. PET-MAD's energies favour large dipoles more than r²SCAN's do, so it probably exaggerates differences between layers. The slab's free faces can set its gap. The melt's height is fixed by an assumed volume for each oxide, which the added thickness mostly repeats.", "note": "This is one small glass. Its step scatters from glass to glass by 0.6 to 1.2 V, depending on the layer, so only the mean of many is a prediction. A state's shares are of its weight inside VASP's PAW spheres, and another division would give other shares.", "zero_of_the_shifts": "The blank only adds HfO₂ to HfO₂, which should shift nothing, yet its vacuum step lies 0.26 ± 0.05 V from that of the stack with no layer, for an unknown cause. So the zero of these shifts is unsure by about that much, and those from the blank were mostly more negative than the measured ones. This layer's mean shift is negative from the blank and positive from the stack with no layer, so the calculation doesn't show which way it moves a threshold.", "threshold_shift_of_all_cells_V": {"mean": -0.197, "standard_error": 0.057, "cells": 125, "mean_from_the_stack_with_no_layer": 0.061}, "r2SCAN": {"vacuum_step_hafnia_less_silica_eV": -0.852, "slab_gap_eV": 3.051, "highest_filled_state_shares": {"O": 0.91, "Si": 0.0, "Hf": 0.05, "Ti": 0.03, "Eu": 0.0}, "lowest_empty_state_shares": {"O": 0.1, "Si": 0.01, "Hf": 0.02, "Ti": 0.87, "Eu": 0.01}, "threshold_shift_V": 0.398, "largest_force_left_eV_per_angstrom": 0.095, "dopants": {"Eu": {"effective_coordination_number": 5.93, "oxygen_bond_angstrom": 2.323, "share_of_its_oxygens_on_Si": 0.08, "share_of_its_oxygens_on_Hf": 0.75}, "Ti": {"effective_coordination_number": 4.19, "oxygen_bond_angstrom": 1.865, "share_of_its_oxygens_on_Si": 0.43, "share_of_its_oxygens_on_Hf": 0.43}}, "Si_O_Si_bridges": 42, "oxygens_on_one_Si": 12, "O_O_bonds": 0}, "structure_from_the_learned_potentials": {"cell_angstrom": [10.5, 10.5, 29.0], "elements": "O O Si Si Si O O O Si O O Si O O Si O Si O Si Si O O O O O Si O Si O O O O Si O Si Si O O Si O O O O Si O O O O O O Si O O Si O O O O O O Si O Si O Si Si O O O Si Si O O O O O O O Hf O O Hf O Hf O Hf Hf O Hf O Hf Hf O O Hf O O O Hf O O O O O O Hf O O Hf O O Hf O O Hf O Hf O Hf O Hf Hf Hf O Hf O Hf O O O Hf O O O O O O O O O Hf O O Hf Ti Ti O O O Eu O O O Ti O O O Eu O O O Ti Ti O O Ti O", "tags": "11100011100110011011101000011110000000100010011110101111001111101011100022111121112122111221121122212221122111211111211112212211121212112211111211111111111111111111111", "positions_angstrom": [[6.446, 9.272, 10.262], [10.016, 1.185, 9.79], [0.971, 6.491, 11.017], [5.177, 0.056, 6.814], [10.236, 8.836, 7.2], [8.065, 0.122, 8.513], [1.669, 8.375, 14.931], [5.087, 0.858, 10.967], [7.764, 1.652, 12.14], [1.141, 4.42, 7.593], [4.697, 5.555, 5.633], [2.494, 2.008, 13.768], [6.628, 2.454, 12.974], [2.021, 5.082, 5.228], [1.091, 3.98, 6.027], [2.782, 0.248, 10.29], [5.771, 8.399, 11.415], [6.965, 6.523, 6.776], [9.298, 10.261, 9.598], [4.609, 4.058, 9.228], [1.273, 6.48, 9.412], [5.476, 10.496, 8.377], [8.158, 6.555, 9.234], [4.266, 1.364, 6.415], [8.49, 2.088, 6.784], [3.159, 6.142, 5.759], [2.283, 10.496, 5.443], [6.173, 0.319, 9.854], [6.555, 2.597, 15.996], [1.645, 2.61, 10.148], [5.478, 6.925, 10.872], [9.384, 10.019, 6.404], [2.674, 8.983, 5.957], [4.204, 9.258, 6.534], [2.622, 1.268, 6.427], [8.585, 3.684, 6.44], [8.774, 4.814, 7.621], [2.877, 6.382, 7.346], [2.689, 1.631, 9.394], [6.706, 0.15, 6.207], [2.934, 7.616, 5.075], [1.292, 8.655, 6.788], [9.435, 8.723, 13.634], [8.154, 0.487, 6.935], [1.854, 2.555, 5.848], [1.684, 5.111, 11.541], [3.218, 4.828, 9.296], [3.759, 2.946, 14.249], [1.464, 3.054, 13.036], [9.471, 7.399, 7.007], [1.494, 4.726, 13.122], [7.084, 4.106, 5.849], [9.546, 4.219, 10.074], [8.366, 9.272, 12.478], [7.374, 1.264, 10.569], [4.598, 8.183, 16.142], [10.009, 3.853, 5.594], [5.543, 4.683, 7.997], [4.384, 9.109, 11.965], [9.849, 6.573, 11.129], [8.758, 5.616, 10.436], [5.331, 4.313, 10.666], [3.795, 0.095, 11.538], [2.164, 1.002, 7.987], [5.955, 5.52, 11.575], [2.068, 5.464, 8.409], [7.984, 0.255, 13.026], [4.096, 2.492, 9.102], [9.218, 2.363, 12.084], [8.352, 6.4, 7.639], [6.032, 5.204, 6.523], [10.206, 9.215, 8.78], [9.423, 3.292, 22.28], [1.918, 10.152, 21.662], [2.098, 1.636, 20.075], [0.027, 0.317, 18.432], [9.633, 1.999, 20.311], [2.096, 3.294, 18.151], [3.36, 8.553, 22.11], [2.379, 0.769, 17.612], [7.727, 4.285, 20.35], [6.56, 7.385, 19.711], [10.002, 8.636, 23.925], [5.934, 3.769, 21.078], [1.948, 1.558, 23.586], [3.129, 1.516, 21.924], [1.619, 10.061, 19.406], [5.051, 5.621, 21.102], [0.762, 1.922, 16.826], [4.177, 3.334, 22.076], [8.735, 1.373, 22.076], [9.055, 9.436, 18.678], [0.35, 6.543, 18.063], [6.859, 4.709, 22.821], [5.951, 10.343, 20.973], [2.585, 5.319, 14.155], [9.814, 6.986, 22.039], [7.261, 7.699, 23.852], [5.985, 6.573, 22.9], [10.066, 3.082, 18.1], [9.928, 10.128, 21.785], [1.553, 3.508, 21.787], [2.029, 8.604, 23.74], [4.511, 1.061, 20.16], [2.253, 8.828, 17.61], [0.674, 6.879, 23.5], [1.772, 6.768, 21.802], [2.885, 8.311, 20.016], [3.975, 7.72, 18.064], [2.224, 5.158, 20.037], [1.941, 4.983, 23.81], [3.747, 2.032, 18.523], [7.758, 4.305, 17.665], [5.414, 3.38, 19.107], [8.308, 2.753, 19.036], [10.476, 6.683, 15.546], [8.768, 5.196, 22.041], [2.683, 6.291, 16.971], [0.912, 3.429, 19.774], [9.732, 8.829, 16.779], [0.756, 6.626, 20.029], [3.072, 5.129, 22.101], [0.56, 3.341, 23.481], [5.411, 6.234, 18.361], [8.431, 8.496, 22.446], [9.944, 1.376, 23.768], [5.632, 6.809, 14.851], [10.124, 5.04, 20.348], [6.934, 1.844, 21.049], [7.428, 10.289, 22.444], [2.836, 4.484, 15.992], [9.964, 5.167, 23.821], [7.659, 9.233, 20.219], [5.445, 8.344, 21.663], [7.506, 6.831, 21.435], [5.338, 8.828, 19.065], [3.99, 6.719, 23.162], [4.356, 10.477, 22.348], [7.32, 6.592, 15.614], [8.126, 7.47, 18.494], [5.806, 4.429, 17.386], [7.427, 9.935, 15.909], [1.133, 3.547, 15.758], [0.736, 10.226, 23.374], [5.529, 2.328, 14.442], [10.372, 2.714, 10.673], [1.363, 7.643, 12.117], [0.156, 5.586, 13.444], [0.121, 8.631, 19.686], [8.91, 6.077, 16.976], [4.197, 3.222, 16.887], [9.003, 9.483, 11.007], [4.901, 5.27, 15.759], [0.514, 7.414, 13.786], [1.961, 1.151, 15.034], [7.56, 5.319, 11.464], [6.973, 8.366, 12.58], [3.33, 10.102, 15.871], [5.221, 0.667, 14.878], [5.574, 5.751, 13.125], [7.682, 0.944, 18.212], [9.14, 9.838, 15.386], [1.213, 7.443, 16.636], [9.832, 0.909, 15.732], [3.114, 0.841, 12.799], [6.511, 0.833, 16.704], [4.907, 0.592, 17.447]]}, "structure_after_r2SCAN": {"cell_angstrom": [10.5, 10.5, 29.0], "elements": "O O Si Si Si O O O Si O O Si O O Si O Si O Si Si O O O O O Si O Si O O O O Si O Si Si O O Si O O O O Si O O O O O O Si O O Si O O O O O O Si O Si O Si Si O O O Si Si O O O O O O O Hf O O Hf O Hf O Hf Hf O Hf O Hf Hf O O Hf O O O Hf O O O O O O Hf O O Hf O O Hf O O Hf O Hf O Hf O Hf Hf Hf O Hf O Hf O O O Hf O O O O O O O O O Hf O O Hf Ti Ti O O O Eu O O O Ti O O O Eu O O O Ti Ti O O Ti O", "tags": "11100011100110011011101000011110000000100010011110101111001111101011100022111121112122111221121122212221122111211111211112212211121212112211111211111111111111111111111", "positions_angstrom": [[6.404, 9.202, 10.22], [10.002, 1.143, 9.88], [0.952, 6.359, 11.012], [5.177, 0.056, 6.814], [10.236, 8.836, 7.2], [8.065, 0.122, 8.513], [1.615, 8.135, 14.878], [5.03, 0.752, 11.0], [7.709, 1.57, 12.161], [1.141, 4.42, 7.593], [4.697, 5.555, 5.633], [2.338, 1.753, 13.699], [6.544, 2.324, 13.014], [2.021, 5.082, 5.228], [1.091, 3.98, 6.027], [2.769, 0.151, 10.216], [5.745, 8.286, 11.354], [6.965, 6.523, 6.776], [9.279, 10.237, 9.606], [4.601, 4.009, 9.199], [1.271, 6.45, 9.423], [5.476, 10.496, 8.377], [8.161, 6.531, 9.237], [4.266, 1.364, 6.415], [8.49, 2.088, 6.784], [3.159, 6.142, 5.759], [2.283, 10.496, 5.443], [6.126, 0.263, 9.872], [6.523, 2.226, 15.99], [1.65, 2.541, 10.168], [5.48, 6.814, 10.791], [9.384, 10.019, 6.404], [2.674, 8.983, 5.957], [4.204, 9.258, 6.534], [2.622, 1.268, 6.427], [8.585, 3.684, 6.44], [8.774, 4.814, 7.621], [2.877, 6.382, 7.346], [2.688, 1.585, 9.4], [6.706, 0.15, 6.207], [2.934, 7.616, 5.075], [1.292, 8.655, 6.788], [9.398, 8.558, 13.571], [8.154, 0.487, 6.935], [1.854, 2.555, 5.848], [1.566, 4.901, 11.474], [3.219, 4.798, 9.276], [3.601, 2.673, 14.208], [1.324, 2.824, 12.954], [9.471, 7.399, 7.007], [1.392, 4.5, 13.058], [7.084, 4.106, 5.849], [9.546, 4.169, 10.069], [8.329, 9.17, 12.437], [7.313, 1.204, 10.586], [4.6, 7.815, 16.062], [10.009, 3.853, 5.594], [5.543, 4.683, 7.997], [4.33, 8.952, 11.881], [9.836, 6.526, 11.129], [8.751, 5.562, 10.424], [5.335, 4.204, 10.634], [3.733, -0.066, 11.488], [2.164, 1.002, 7.987], [5.945, 5.422, 11.52], [2.068, 5.464, 8.409], [7.961, 0.151, 12.991], [4.09, 2.444, 9.089], [9.128, 2.347, 12.109], [8.352, 6.4, 7.639], [6.032, 5.204, 6.523], [10.206, 9.215, 8.78], [9.426, 2.868, 22.154], [1.921, 9.729, 21.536], [2.103, 1.231, 19.965], [0.026, -0.094, 18.414], [9.612, 1.575, 20.204], [2.06, 2.868, 18.056], [3.363, 8.129, 21.984], [2.33, 0.399, 17.474], [7.717, 3.86, 20.248], [6.593, 6.966, 19.595], [10.005, 8.212, 23.799], [5.936, 3.349, 20.99], [1.951, 1.134, 23.46], [3.132, 1.092, 21.798], [1.634, 9.659, 19.294], [5.049, 5.187, 20.999], [0.735, 1.602, 16.739], [4.18, 2.911, 21.95], [8.738, 0.949, 21.95], [9.112, 8.977, 18.654], [0.407, 6.151, 17.961], [6.862, 4.285, 22.695], [5.945, 9.912, 20.862], [2.504, 5.042, 14.083], [9.817, 6.562, 21.913], [7.264, 7.275, 23.726], [5.988, 6.149, 22.774], [10.027, 2.724, 18.024], [9.932, 9.704, 21.659], [1.556, 3.084, 21.661], [2.032, 8.18, 23.614], [4.494, 0.614, 20.03], [2.281, 8.453, 17.541], [0.678, 6.455, 23.374], [1.775, 6.344, 21.676], [2.942, 7.893, 19.913], [4.0, 7.358, 17.993], [2.216, 4.731, 19.916], [1.944, 4.559, 23.684], [3.725, 1.616, 18.409], [7.676, 3.844, 17.617], [5.341, 2.974, 19.025], [8.276, 2.322, 18.952], [10.478, 6.389, 15.454], [8.771, 4.772, 21.915], [2.728, 5.935, 16.85], [0.899, 3.012, 19.676], [9.702, 8.491, 16.741], [0.765, 6.191, 19.931], [3.075, 4.705, 21.975], [0.563, 2.917, 23.355], [5.405, 5.847, 18.258], [8.434, 8.072, 22.32], [9.947, 0.952, 23.642], [5.639, 6.457, 14.864], [10.121, 4.625, 20.231], [6.926, 1.422, 20.919], [7.431, 9.865, 22.318], [2.821, 4.131, 15.865], [9.968, 4.743, 23.695], [7.672, 8.791, 20.128], [5.448, 7.92, 21.537], [7.508, 6.406, 21.321], [5.397, 8.428, 18.946], [3.993, 6.295, 23.036], [4.359, 10.053, 22.222], [7.337, 6.217, 15.59], [8.197, 7.001, 18.444], [5.752, 4.004, 17.32], [7.338, 9.535, 15.752], [1.074, 3.269, 15.707], [0.739, 9.802, 23.248], [5.422, 2.104, 14.463], [10.376, 2.685, 10.755], [1.418, 7.429, 12.153], [0.048, 5.357, 13.358], [0.182, 8.191, 19.601], [8.968, 5.528, 16.894], [4.148, 2.815, 16.769], [8.966, 9.399, 10.973], [4.921, 4.832, 15.64], [0.429, 7.199, 13.741], [1.788, 0.877, 14.942], [7.553, 5.246, 11.442], [6.952, 8.258, 12.506], [3.269, 9.746, 15.694], [5.154, 0.398, 14.729], [5.529, 5.637, 13.057], [7.637, 0.532, 18.121], [9.1, 9.513, 15.372], [1.246, 7.086, 16.566], [9.712, 0.617, 15.756], [2.968, 0.584, 12.751], [6.492, 0.437, 16.62], [4.861, 0.196, 17.33]]}, "run_times": ["melt and quench of 2 cells with the learned potential PET-MAD, 64 runs (167 atoms): 2,162 to 5,588 s each on 4 vCPUs (AMD EPYC, Intel Xeon).", "r²SCAN relaxation in VASP, 128 runs (167 atoms): 905 to 18,581 s each on 16 vCPUs (AMD EPYC, Intel Xeon).", "HSE06 single point in VASP, 4 runs (167 atoms): 1,545 to 2,309 s each on 16 vCPUs (AMD EPYC)."]}